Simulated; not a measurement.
{"property": "capture of carriers at a defect's level", "host": "Hf₀.₅Zr₀.₅O₂ in hafnia's polar orthorhombic form, with Hf and Zr in alternate (001) planes", "formula": "HfZrO4", "space_group": "Pc", "defect": "Sr on a site of Hf next to W on a site of Hf", "symbol": "Sr_Hf–W_Hf", "level": "(0/-1)", "series": ["Capture at the levels of Sr_Hf–W_Hf in Hf₀.₅Zr₀.₅O₂ in hafnia's polar orthorhombic form, with Hf and Zr in alternate (001) planes", "Capture at the (0/-1) level of Sr_Hf in Hf₀.₅Zr₀.₅O₂ in hafnia's polar orthorhombic form, with Hf and Zr in alternate (001) planes, alone and with a neighbouring defect", "Capture at the (0/-1) level of W_Hf in Hf₀.₅Zr₀.₅O₂ in hafnia's polar orthorhombic form, with Hf and Zr in alternate (001) planes, alone and with a neighbouring defect"], "method": "Every value is calculated by DFT, and not measured, in our plane-wave PAW DFT code. Each is under its method's name: the screened hybrid HSE06; DD-r²SCAN, which is r²SCAN with a share of 1/ε∞ = 0.205 of unscreened exact exchange; the middle-range hybrid HISS; or plain r²SCAN, whose gap is too narrow. The cell has 144 sites, on r²SCAN's lattice, with one mean-value k-point and smooth cutoffs centred on 510 eV (HSE06 and HISS) and 540 eV (DD-r²SCAN and r²SCAN). Each charge's start came from a search of many sites, shapes and spins in r²SCAN and HSE06, on an earlier build. HSE06 relaxed those starts. To find two states that a downhill path joins, one charge's structure is then given the other charge and relaxed. Each method relaxed both states at those spins, and followed each along the line through the minima, with closed shells kept unpolarised. Lower electronic states were searched for at both minima's structures, and not at the other points. The points take a looser SCF tolerance than the default, which moved a test's energy by under 0.2 meV. Where the carrier leaves its orbital on the defect, the difference of the two curves is extended as a straight line. Levels have Kumagai and Oba's correction (Phys. Rev. B 89, 195205), and count from that method's own band edges. The ions beyond the cell are added, as a second vibration that a point charge displaces, to the relaxation energies, Huang–Rhys factors, light, barriers and cross-sections. Cross-sections follow Alkauskas, Yan and Van de Walle (Phys. Rev. B 90, 075202), on each method's anharmonic curves. All take HSE06's electron–phonon coupling with the bands within 26 meV of the edge, uncorrected for the cell's charge, and a point charge's Sommerfeld factor at HSE06's harmonic mean mass. That analysis is by our own code. There is no spin–orbit coupling, dispersion term, vibrational entropy or narrowing of the gap by vibrations.", "lab_check": {"result": "This kind missed most of the marks that were set before it was compared with measurements. Only its levels passed. The figures are HSE06's, mostly for Si, Ge and GaN, and no gate oxide or silicon nitride was checked.", "levels": "Passed in HSE06 and DD-r²SCAN, and missed in the other two. 55 of 57 were found, and missed by 0.13 eV on average (10% of the gap), and by up to 0.67. DD-r²SCAN's missed by 0.13, HISS's by 0.18 and r²SCAN's by 0.28. Differences within a host missed by 0.14 eV, which is 90% of their mean size, though those over 0.2 eV had the right sign in 93% of pairs. The only three in oxides (Ga₂O₃ and ZnO) were all about 0.4 eV too shallow (34 to 71% of their depth). HSE06's gaps of GaN and AlN are 8% too narrow, and the other hybrids' 5 to 16% too wide. Oxides' gaps may be further off.", "relaxation_energies": "Missed. 20 were too large by 0.17 eV on average (53% of the measured mean), as an offset and not a factor, and the other hybrids' were larger still. In GaN about 0.07 eV of that comes from how the measured ones are defined. Changes within a host were good to 28%, and those over 0.1 eV had the right sign in 96% of pairs. Ten phonon energies were 37% too low, largely as they leave out the ions beyond the cell.", "light": "Missed. All 16 energies were too low, by 0.45 eV on average (17%; DD-r²SCAN's missed by 12% and HISS's by 11%) and by up to 1.3 in ZnO, though changes over 0.2 eV within a host all had the right sign. Ten widths in GaN were within 11% on average, but their order was unreliable.", "cross_sections": "Missed badly. 30 of 44 got a value. The 16 that release under three times their relaxation energy were off by a median factor of 10, and by up to 10⁵. The other 14 were off by a median factor of about 6,000, and by up to 10¹⁰ or more, nearly all too low, as were all 7 at attractive centres.", "barriers": "Missed. The cross-sections' own had a value for only 11, which missed by 0.02 eV on average, or as much as their size. Of the 16 classical barriers on the curves, 8 were under 0.1 eV, and the rest were 0.12 to 2.3 eV. So a high barrier or a small cross-section here doesn't show that the real capture is slow."}, "known_error": "A random sample, of 69 levels of 25 defects, was repeated in HSE06 in a cell about twice as large, at one k-point. In gaps over 2 eV the levels moved by 0.3% of the gap on average, the relaxation energies by 1.5% of their mean and the barriers by 5% of theirs. In narrower gaps those were 1.3%, 7% and 27%, the last mostly in a few cases. Cross-sections typically moved under twofold, but at worst by over 10⁵ (in Ge). By the later, fuller set of those repeats, about one in nine distances between the minima, and one in seven Huang–Rhys factors, moved by 10% or more. Searching 26 crossings in all coordinates changed their barriers by about 20% of their mean, and lowered 5 by over 0.1 eV. In a small cell, VASP's HSE06 repeated 172 sums of the two relaxation energies to 0.3% of their mean in the wider gaps, and to 0.5% in the narrower. In one more it ended in another electronic state, and was 55% higher. A barrier that rests on an extended curve is rough. Searching 61 defects again, with three times the random moves, found a lower state at 7 of their 183 stable charges (4%).", "definitions": "Q is the mass-weighted distance along the straight line from the higher charge's minimum (x = 0) to the lower's (x = 1). A charge's relaxation energy is its energy at the other's structure above its own minimum. Its phonon energy is from the cell's curvature along Q about that minimum, and its Huang–Rhys factor counts the phonons in its relaxation. A barrier on the curves is the least classical energy at which the two states meet, with the carrier at its band's edge. Tunnelling or a crossing off the line can make a real activation energy far lower, and a repulsive centre's field adds to it. Marcus's is (released − λ)²/4λ, for the mean relaxation energy λ, where the two are within twofold. A capture is inverted if it releases more than the final charge's relaxation energy. Light's energies are vertical ones, between the level and that band's edge. They're given where they lie in the gap and both charges keep the carrier on the defect, and don't show that it glows. A width is at half height, for a Gaussian. It takes one vibration along the line for all those in the cell, and so is narrower than they would give wherever soft and stiff ones both take part. A cross-section is for direct capture by many phonons alone, into one final structure, and is the coefficient over √(3kT/m), with the density-of-states mass. It leaves out capture through excited or hydrogen-like states, other vibrations, Auger capture and light, so a real one can be far larger. The carrier is taken to be in its band, though many oxides trap holes by themselves. A host's atom between the sites, with an empty site beside it, has sometimes just swung aside by about 1 Å, with its bonds whole. A small v is a vacancy.", "notes_with_values_in_HSE06_unless_they_name_another_method": ["In this host HSE06 traps a hole with no defect, about 0.35 eV from its band's edge. So a defect binds one only by as much as its level is deeper than that."], "band_gap_eV": {"HSE06": 5.62, "DD-r²SCAN": 6.33, "HISS": 6.49, "r²SCAN": 4.47}, "level_above_valence_band_eV": {"HSE06": 3.44, "DD-r²SCAN": 3.71, "HISS": 3.81, "r²SCAN": 2.81}, "distance_between_the_minima_u½Å": {"HSE06": 1.82, "DD-r²SCAN": 1.82, "HISS": 1.82, "r²SCAN": 1.7}, "longest_move_of_an_atom_Å": {"HSE06": 0.15, "DD-r²SCAN": 0.15, "HISS": 0.15, "r²SCAN": 0.15}, "part_of_each_relaxation_energy_from_ions_beyond_the_cell_eV": 0.29, "states": [{"charge": 0, "net_spin_μB": 0, "structure_in_HSE06": "One W lies on a 7-fold site of Hf, with 7 O at 1.77 to 2.25 Å. One Sr lies on a 7-fold site of Hf, with 8 O at 2.25 to 3.05 Å. Those two atoms are 3.83 Å apart.", "relaxation_energy_eV": {"HSE06": 0.96, "DD-r²SCAN": 0.99, "HISS": 1.05, "r²SCAN": 0.87}, "phonon_energy_meV": {"HSE06": 42, "DD-r²SCAN": 43, "HISS": 45, "r²SCAN": 42}, "Huang_Rhys_factor": {"HSE06": 20.0, "DD-r²SCAN": 20.0, "HISS": 21.0, "r²SCAN": 18.0}}, {"charge": -1, "net_spin_μB": 1, "structure_in_HSE06": "One W lies on a 7-fold site of Hf, with 7 O at 1.85 to 2.30 Å. One Sr lies on a 7-fold site of Hf, with 8 O at 2.25 to 3.06 Å. Those two atoms are 3.79 Å apart.", "relaxation_energy_eV": {"HSE06": 0.97, "DD-r²SCAN": 1.01, "HISS": 1.07, "r²SCAN": 0.87}, "phonon_energy_meV": {"HSE06": 42, "DD-r²SCAN": 43, "HISS": 45, "r²SCAN": 42}, "Huang_Rhys_factor": {"HSE06": 20.0, "DD-r²SCAN": 20.0, "HISS": 21.0, "r²SCAN": 17.0}}], "electron_capture": {"reaction": "Sr_Hf–W_Hf(0) + e⁻ → Sr_Hf–W_Hf(-1)", "centre": "neutral", "energy_released_eV": {"HSE06": 2.18, "DD-r²SCAN": 2.62, "HISS": 2.68, "r²SCAN": 1.66}, "barrier_rests_on_an_extended_curve_in": "HSE06, DD-r²SCAN and HISS", "Marcus's_barrier_eV": {"HSE06": 0.38, "DD-r²SCAN": 0.65, "HISS": 0.62, "r²SCAN": 0.18}, "emitted_light_eV": {"HSE06": 1.2, "DD-r²SCAN": 1.61, "HISS": 1.61, "r²SCAN": 0.79}, "its_width_at_0_K_eV": {"HSE06": 0.53, "DD-r²SCAN": 0.54, "HISS": 0.57, "r²SCAN": 0.51}, "absorbed_light_that_frees_the_carrier_eV": {"HSE06": 3.14, "DD-r²SCAN": 3.61, "HISS": 3.73, "r²SCAN": 2.53}, "direct_multiphonon_cross_section_at_300_K_cm²": {"HSE06": 3.1e-20, "DD-r²SCAN": 1.2e-22, "HISS": 2.8e-22, "r²SCAN": 1.9e-18}, "its_range_among_the_hybrids_in_decades": 2.4, "in_HSE06": {"coupling_eV_per_u½Å": 0.0038, "coupling_taken_at": "Sr_Hf–W_Hf(-1)", "Sommerfeld_factor_at_300_K": 1.0, "coefficient_at_300_K_cm³_per_s": 2.7e-13, "cross_section_cm²": {"150 K": 1.3e-20, "450 K": 9.7e-20}, "its_activation_energy_near_300_K_eV": 0.06}}, "hole_capture": {"reaction": "Sr_Hf–W_Hf(-1) + h⁺ → Sr_Hf–W_Hf(0)", "centre": "attractive", "energy_released_eV": {"HSE06": 3.44, "DD-r²SCAN": 3.71, "HISS": 3.81, "r²SCAN": 2.81}, "Marcus's_barrier_eV": {"HSE06": 1.58, "DD-r²SCAN": 1.84, "HISS": 1.79, "r²SCAN": 1.07}, "emitted_light_eV": {"HSE06": 2.48, "DD-r²SCAN": 2.72, "HISS": 2.76, "r²SCAN": 1.93}, "its_width_at_0_K_eV": {"HSE06": 0.53, "DD-r²SCAN": 0.54, "HISS": 0.56, "r²SCAN": 0.51}, "absorbed_light_that_frees_the_carrier_eV": {"HSE06": 4.42, "DD-r²SCAN": 4.72, "HISS": 4.88, "r²SCAN": 3.68}, "doubts_on_the_cross_section": "In HSE06 the capture releases over three times its relaxation energy, where one vibration gives far too little, and other routes usually take over. An attractive centre often captures much faster through its hydrogen-like states.", "direct_multiphonon_cross_section_at_300_K_cm²": {"HSE06": "under 1e-24", "DD-r²SCAN": "under 1e-24", "HISS": "under 1e-24", "r²SCAN": 3.6e-24}, "in_HSE06": {"coupling_eV_per_u½Å": 0.0059, "coupling_taken_at": "Sr_Hf–W_Hf(0)", "Sommerfeld_factor_at_300_K": 9.0}}, "agreement_between_methods": {"the_level_lies": {"in the gap's upper half": "HSE06, DD-r²SCAN, HISS and r²SCAN"}, "the_lower_barrier_on_the_curves_is": {"the electron's": "HSE06, DD-r²SCAN, HISS and r²SCAN"}, "the_electron's_capture_is": {"inverted": "HSE06, DD-r²SCAN, HISS and r²SCAN"}, "the_hole's_capture_is": {"inverted": "HSE06, DD-r²SCAN, HISS and r²SCAN"}, "range_of_λ_among_the_hybrids_as_percent_of_its_mean": 9}, "atoms_in_HSE06": {"orbital_that_takes_the_carrier": "By Löwdin's projections at x = 0.5 and one k-point, which can make like atoms differ, it has 65% on W1 (mostly d) and 10% on O1 (mostly p), and 1% on the half of the atoms that is furthest from the defect.", "bonds_and_near_distances_that_change_most_Å_from_0_to_-1": ["Zr2–O1 2.345 → 2.175", "O4–Zr3 2.498 → 2.345", "O4–W1 1.949 → 2.069", "O1–W1 1.770 → 1.851", "O2–W1 1.933 → 2.008", "Zr1–O2 2.342 → 2.276"], "columns": "atom | place at x = 0, in Å from the defect's middle | move to x = 1, in Å | moments at x = 0 and 1, in μB | Bader charges likewise", "nearest_atoms": ["W1 | 1.38 1.33 -0.02 | 0.01 -0.04 0.00 | 0.00 0.74 | 3.21 2.86", "Sr1 | -1.38 -1.33 0.02 | 0.02 0.01 0.00 | 0.00 0.00 | 1.60 1.60", "O1 | 0.63 -0.09 -0.78 | -0.05 -0.03 -0.14 | 0.00 0.06 | -1.12 -1.24", "O2 | 2.26 2.56 -1.22 | 0.06 0.01 -0.04 | 0.00 0.02 | -1.28 -1.32", "O4 | 0.11 2.24 1.14 | -0.10 -0.01 0.07 | 0.00 0.03 | -1.30 -1.34", "O5 | 3.10 0.41 -0.63 | 0.00 -0.04 -0.04 | 0.00 0.02 | -1.31 -1.32", "O6 | 2.62 2.64 1.21 | -0.03 0.03 0.02 | 0.00 0.02 | -1.36 -1.37", "O7 | -2.32 0.49 -0.92 | -0.02 -0.01 0.00 | 0.00 0.00 | -1.35 -1.35", "O8 | -0.24 2.28 -1.27 | -0.01 0.02 -0.01 | 0.00 0.00 | -1.35 -1.35", "O9 | -2.83 -2.53 1.36 | 0.01 0.01 0.00 | 0.00 0.00 | -1.36 -1.37", "O10 | -0.69 -0.36 2.12 | -0.02 -0.02 0.03 | 0.00 0.00 | -1.33 -1.33", "O11 | -0.09 -2.83 -1.38 | -0.01 -0.02 0.01 | 0.00 0.00 | -1.39 -1.39", "O12 | 0.03 -2.84 1.35 | 0.00 0.00 0.00 | 0.00 0.00 | -1.36 -1.37", "Zr1 | 3.67 1.26 -2.56 | -0.01 0.01 0.00 | 0.00 0.01 | 2.73 2.73", "Zr2 | 1.03 -1.46 -2.64 | -0.01 0.04 0.04 | 0.00 0.01 | 2.74 2.74", "Zr3 | -1.68 1.26 2.58 | 0.03 0.03 -0.02 | 0.00 0.01 | 2.72 2.72"]}, "curves_in_HSE06": {"columns": "x | Q in u½Å | the cell's energy in eV above its own minimum, of Sr_Hf–W_Hf(0) | of Sr_Hf–W_Hf(-1). Brackets mark a point that the curve leaves out, as one charge's electrons are changing their state there or before it, and a dash one that wasn't obtained.", "points": ["-1.84 | -3.34 | 2.616 | –", "-1.37 | -2.49 | 1.412 | –", "-0.91 | -1.66 | 0.609 | (2.417)", "-0.45 | -0.82 | 0.145 | 1.420", "0.00 | 0.00 | 0.000 | 0.688", "0.25 | 0.45 | 0.043 | 0.389", "0.50 | 0.91 | 0.172 | 0.174", "0.75 | 1.36 | 0.384 | 0.044", "1.00 | 1.82 | 0.678 | 0.000", "1.45 | 2.63 | 1.413 | 0.142", "1.92 | 3.49 | 2.471 | 0.606", "2.39 | 4.35 | 3.835 | 1.410", "2.87 | 5.22 | 5.565 | 2.616"]}, "host_crystal": {"primitive_cell_Å": ["0.0000 5.0511 0.0000", "-0.0077 0.0000 5.0781", "5.2654 0.0000 -0.0080"], "supercell_matrix": [[-2, 1, -1], [1, -2, -1], [-1, -2, 1]], "nearest_image_Å": 12.5, "means_over_directions_in_r²SCAN": {"optical_permittivity": 4.88, "static_permittivity": 23.6, "mean_longitudinal_optical_phonon_meV": 83}, "masses_of_one_band_and_valley_in_HSE06": {"electron": {"density_of_states": 1.8, "harmonic_mean": 1.8}, "hole": {"density_of_states": 2.5, "harmonic_mean": 1.7}}}, "run_times": ["HSE06 relaxation and search for lower electronic states in our DFT code, 3 runs (144 atoms): 28 to 43 s each on one H100.", "HSE06 in our DFT code: both charges' relaxations, the points of both curves, and the searches for lower electronic states (144 atoms): 307 s on one H100.", "HSE06 relaxation of the perfect supercell, and band edges in the primitive cell, in our DFT code (144 atoms): 24 s on one H200.", "HSE06 electron–phonon couplings with the band edges in our DFT code (144 atoms): 155 s on one H100.", "DD-r²SCAN in our DFT code: both charges' relaxations, the points of both curves, and the searches for lower electronic states (144 atoms): 291 s on one H100.", "DD-r²SCAN relaxation of the perfect supercell, and band edges in the primitive cell, in our DFT code (144 atoms): 24 s on one H200.", "HISS in our DFT code: both charges' relaxations, the points of both curves, and the searches for lower electronic states (144 atoms): 351 s on one H100.", "HISS relaxation of the perfect supercell, and band edges in the primitive cell, in our DFT code (144 atoms): 34 s on one H200.", "r²SCAN in our DFT code: both charges' relaxations, the points of both curves, and the searches for lower electronic states (144 atoms): 1,722 s on 32 vCPUs (Intel Xeon Platinum 8259CL).", "r²SCAN relaxation of the perfect supercell, and band edges in the primitive cell, in our DFT code (144 atoms): 17 s on 32 vCPUs (AMD EPYC)."]}